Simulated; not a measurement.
{"material": "amorphous Y₂O₃", "defect": "Ga in place of Y", "method": "These results are calculated by density functional theory, in the hybrid HSE06 unless a key names another functional. The film is modelled by 6 periodic cells, with no surface, which were chosen from 12 for a low energy and a wide gap. First the learned potential PET-MAD-S 1.6 quenched them from the melt at about 600 K/ps, with springs to keep hot anions from pairing. r²SCAN then aged each by keeping whichever of over 100 local disturbances lowered it, and r²SCAN+rVV10 relaxed it to zero stress. Plain r²SCAN then relaxed its atoms once more. Each site is a random Y atom of a cell. The film only relaxes about the defect, and isn't melted or annealed with it, so an impurity that was there during growth may be bonded otherwise. Our plane-wave PAW DFT code relaxed each charge at fixed volume and spin, first in r²SCAN (500 eV) from distorted starts and from the neighbouring charges' structures, and then in HSE06 (450 eV) from the best of those, at the k-point (¼, ¼, ¼), with Γ too for the band edges. Spin–orbit coupling and zero-point motion are left out. Charged cells have Kumagai and Oba's correction, and vertical levels that of Gake et al., both in our own code, with the film's dielectric constants from perturbation theory in r²SCAN, at Γ in one to three of its cells.", "known_error": "In our tests, mostly on vacancies, H and main-group guests in oxides and nitrides, a site's thermodynamic level in HSE06 moved by 0.05 eV in VASP at the same structures (root mean square), by 0.2 in a cell four times as large, and by 0.2 with 60% more starts, which moved a mean of six sites by 0.1. Most hardly moved, and a few by 1 eV or more. Those starts moved HSE06's vertical levels by 0.4 eV, and formation energies in both HSE06 and r²SCAN by 0.2, apart from two sites in Si₃N₄. Where we compared them, HSE06's gaps of such cells lay from about 1.5 eV under measured ones (SiO₂ and AlN) to about 1 over (Nb₂O₅), so whether a level near an edge is in a real film's gap isn't settled.", "check_against_measurements": "In HSE06, eleven vertical levels in amorphous oxides were 0.9 eV from measured absorption, photoemission and detrapping energies (root mean square), which misses our bar of 0.6, though an absorption also has the attraction that these leave out. The error in a change was 1.2 eV, against 2.1 for predicting none. HSE06's thermodynamic levels in two silicate glasses failed against redox potentials in melts: under 80% of pairs were in order, and changes were worse than predicting none. A melt compensates each charge and these cells don't, and the errors follow the defect's charge, by about 1 eV for each unit.", "definitions": "A level is the Fermi level at which two relaxed charges are equal in energy, whatever barrier lies between them. A vertical level keeps the atoms of its first charge, and has no attraction between electron and hole. Each method's edges are its own highest filled and lowest empty levels of the same cell with nothing added. They can be tail states, and they and the film's own traps can lie on the miscoordinated atoms that a fast quench leaves. U is the level at which a charge gains an electron less that at which it loses one. It is given only at sites where every carrier is on or beside the defect, and the spin on the Ga changes in both steps with no bond between anions made or broken, so its mean needn't be the difference of the mean levels. A carrier counts as spread if under about half of it lies in a sphere of 15 atoms' volume. So small a cell can't hold a shallow, hydrogen-like state. A state with no unpaired electron is spin-restricted. Each method has its own state of each charge, which is the lowest that it found, except that one with a spread carrier has to be 0.7 eV lower to count, and one with a carrier trapped elsewhere 0.5 eV. Charges that weren't tried can be lower, as the film itself can trap further carriers. A bond is any contact within 0.45 Å of the covalent radii's sum that no third atom bridges at over 80°. Formation energies have the Fermi level at the method's own valence edge, and exchange atoms with α-Ga and hcp Y. They leave out what the glass itself gained, where undoing the defect shows a gain. If the Ga held all the change, its formal valence would be the charge plus 3. An atom's spin or share is that in its Voronoi cell.", "charges_tried": ["+1", "0", "−1", "−2"], "site": "2 of 6", "place_angstrom": [10.78, 11.05, 10.46], "bonds_of_the_Y_that_was_there_in_r2scan": "O at 2.22, O at 2.25, O at 2.29, O at 2.29, O at 2.33, O at 2.55, O at 2.77 Å", "the_host_cells_atoms_by_number_of_bonds_in_r2scan": {"O": {"3": 4, "4": 47, "5": 11, "6": 1}, "Y": {"5": 3, "6": 27, "7": 12}}, "structure_before_relaxing_made_from_the_r2scan_host": {"lattice_angstrom": [[11.455, 0.092, 0.089], [0.092, 11.572, -0.126], [0.09, -0.124, 11.455]], "positions_angstrom": {"O1": [4.15, 7.59, 1.45], "O2": [3.32, 0.15, 6.39], "O3": [8.5, 4.75, 6.51], "O4": [3.83, 10.41, 1.2], "O5": [8.92, -0.12, 9.25], "O6": [6.04, 8.79, 7.03], "O7": [9.26, 0.54, 0.74], "O8": [3.21, 8.21, 4.24], "O9": [7.37, 13.41, 3.68], "O10": [1.26, 9.61, 11.35], "O11": [6.5, 11.57, 6.21], "O12": [5.16, 11.05, 3.72], "O13": [8.3, 5.73, 9.24], "O14": [3.01, 2.7, 5.67], "O15": [9.29, 10.28, 6.3], "O16": [1.17, 6.9, 1.52], "O17": [6.45, 7.54, 3.89], "O18": [9.6, 9.3, 11.13], "O19": [0.4, 8.62, 5.49], "O20": [8.01, 2.88, 9.54], "O21": [9.29, 7.41, 6.0], "O22": [3.98, 9.68, 9.86], "O23": [5.86, 2.96, 6.08], "O24": [5.26, 3.22, 8.71], "O25": [3.63, 4.9, 2.21], "O26": [6.92, 2.19, 1.05], "O27": [11.32, 3.53, 6.54], "O28": [2.97, 9.13, 7.36], "O29": [8.6, 8.38, 8.49], "O30": [8.04, 9.95, 3.77], "O31": [5.69, 5.8, 7.68], "O32": [11.65, 6.33, 7.05], "O33": [6.07, 7.44, 9.97], "O34": [3.59, 5.32, 4.93], "O35": [9.76, 6.69, 3.42], "O36": [2.46, 3.6, 8.33], "O37": [0.7, 0.8, 0.2], "O38": [7.3, 8.3, 1.05], "O39": [4.67, 4.47, 11.12], "O40": [4.44, 2.32, 3.11], "O41": [-0.59, 4.27, 9.55], "O42": [10.25, 3.59, 0.99], "O43": [6.17, 0.18, 9.04], "O44": [7.22, 5.12, 11.94], "O45": [0.8, 5.19, 4.1], "O46": [1.7, 10.59, 3.31], "O47": [2.89, 6.92, 9.91], "O48": [2.9, 0.8, 9.14], "O49": [0.15, 7.43, 9.55], "O50": [6.61, 10.89, 0.46], "O51": [6.46, 4.93, 3.2], "O52": [9.55, 3.8, 3.85], "O53": [9.9, 0.8, 3.59], "O54": [0.5, 0.48, 5.97], "O55": [8.9, 1.73, 6.65], "O56": [0.16, 10.06, 8.44], "O57": [1.88, 4.11, 11.0], "O58": [9.65, 6.49, 0.62], "O59": [10.59, 9.57, 2.28], "O60": [4.03, 1.57, 0.29], "O61": [0.95, 2.18, 3.07], "O62": [2.92, 6.2, 7.37], "O63": [-0.2, 1.56, 8.88], "Y64": [9.75, 3.48, 7.99], "Y65": [6.03, 9.42, 4.78], "Y66": [4.6, 6.49, 3.45], "Y67": [7.4, 3.78, 4.8], "Y68": [0.33, 2.67, 10.79], "Y69": [7.76, 6.56, 2.3], "Y70": [6.23, 4.97, 9.73], "Y71": [1.9, -1.37, 5.56], "Y72": [1.86, 8.81, 9.34], "Y73": [5.47, 3.79, 1.54], "Y74": [1.27, 5.49, 8.82], "Y75": [7.63, 10.21, 7.83], "Y76": [5.14, 0.53, 1.92], "Y77": [10.67, 8.26, 7.6], "Y78": [8.28, 7.58, 10.51], "Y79": [7.5, 0.82, 10.76], "Y80": [4.35, 10.89, 8.0], "Y81": [6.79, 1.95, 7.79], "Y82": [10.51, 11.75, 7.42], "Y83": [4.1, 4.32, 6.89], "Y84": [-0.35, 5.28, 2.22], "Y85": [9.95, 8.81, 4.38], "Y86": [8.99, 4.65, -0.48], "Y87": [1.83, 1.78, 7.3], "Y88": [1.93, 6.74, 5.53], "Y89": [11.24, 8.05, 11.92], "Y90": [11.06, 2.31, 4.8], "Y91": [4.47, 7.55, 8.27], "Y92": [2.95, 5.94, 0.39], "Y93": [11.67, 0.2, 2.39], "Y94": [2.51, 8.91, 2.22], "Y95": [3.64, 2.83, 10.08], "Y96": [8.29, 11.86, 4.87], "Y97": [7.64, 6.74, 7.28], "Y98": [2.63, 3.6, 3.69], "Y99": [5.28, 8.99, 0.15], "Y100": [8.83, 2.24, 2.2], "Y101": [10.34, 5.51, 5.44], "Y102": [4.73, 1.3, 5.06], "Y103": [2.81, -0.21, 11.18], "Y104": [8.48, 10.14, 1.53], "Ga105": [10.78, 11.05, 10.46]}}, "gap_in_hse06_ev": 5.22, "gap_in_r2scan_ev": 4.22, "levels": [{"charges": "+1/0", "above_valence_edge_in_hse06_ev": 0.8, "below_conduction_edge_in_hse06_ev": 4.42, "above_valence_edge_in_r2scan_ev": 0.2, "notes_on_hse06": ["Here a carrier lies mainly on the film's atoms beyond the defect's first neighbours at charge +1, in a trap that the film has anyway or that the defect made."]}, {"charges": "0/−1", "above_valence_edge_in_hse06_ev": 3.79, "below_conduction_edge_in_hse06_ev": 1.43, "above_valence_edge_in_r2scan_ev": 2.94}, {"charges": "−1/−2", "above_valence_edge_in_hse06_ev": 3.22, "below_conduction_edge_in_hse06_ev": 2.01, "above_valence_edge_in_r2scan_ev": 2.42}, {"charges": "0/−2", "above_valence_edge_in_hse06_ev": 3.5, "below_conduction_edge_in_hse06_ev": 1.72, "above_valence_edge_in_r2scan_ev": 2.68}], "vertical_levels": [{"from_charge": "−1", "to_charge": "0", "above_valence_edge_in_hse06_ev": 1.56, "below_conduction_edge_in_hse06_ev": 3.66}, {"from_charge": "−1", "to_charge": "−2", "above_valence_edge_in_hse06_ev": 4.48, "below_conduction_edge_in_hse06_ev": 0.74}, {"from_charge": "−2", "to_charge": "−1", "above_valence_edge_in_hse06_ev": 1.95, "below_conduction_edge_in_hse06_ev": 3.27}], "u_by_charge_in_hse06_ev": {"−1": -0.58}, "gained_by_the_glass_itself_in_hse06_ev": 0.22, "gained_by_the_glass_itself_in_r2scan_ev": 0.1, "states_in_hse06": [{"charge": "+1", "unpaired_electrons": 1, "carriers": "some trapped elsewhere in the film", "lowest_of_the_charges_tried_at_fermi_levels": "below 0.80 eV", "formation_energy_in_r2scan_ev": 4.33, "correction_included_in_hse06_ev": -0.05, "bonds_of_the_added_Ga": "O at 1.82, O at 1.85, O at 1.89, O at 1.91 Å", "atoms_with_most_spin": [{"atom": "O61", "spin": 0.59, "from_the_added_atom_angstrom": 6.3, "bonds": "Y at 2.20, Y at 2.23, Y at 2.35 Å"}, {"atom": "O45", "spin": 0.41, "from_the_added_atom_angstrom": 7.9, "bonds": "Y at 2.29, Y at 2.30, Y at 2.41, Y at 2.53 Å"}], "other_minima": [{"uncorrected_energy_over_this_in_hse06_ev": 0.06, "unpaired_electrons": 1}, {"uncorrected_energy_over_this_in_hse06_ev": 0.18, "unpaired_electrons": 1}, {"uncorrected_energy_over_this_in_hse06_ev": 0.59, "unpaired_electrons": 1}], "unpaired_electrons_tried_in_either_method": [1], "starts": {"HSE06": 5, "r²SCAN": 14}, "largest_force_ev_per_angstrom": 0.039, "relaxed_positions_of_atoms_that_moved_over_0.15_angstrom": {"O1": [4.12, 7.78, 1.56], "O3": [8.47, 4.65, 6.38], "O4": [4.19, 10.66, 1.14], "O5": [8.71, -0.18, 9.38], "O6": [5.74, 9.08, 7.14], "O7": [9.74, 0.2, 0.64], "O8": [3.51, 8.35, 4.52], "O9": [7.43, 13.15, 3.38], "O10": [1.36, 9.6, 11.73], "O11": [6.56, 11.54, 5.98], "O12": [4.87, 10.89, 3.67], "O16": [1.0, 6.41, 1.33], "O18": [9.54, 9.07, 11.14], "O20": [8.05, 2.78, 9.37], "O23": [5.85, 2.93, 5.9], "O24": [5.31, 3.32, 8.6], "O25": [3.87, 5.0, 2.18], "O26": [7.46, 2.63, 0.76], "O27": [11.28, 3.48, 6.39], "O28": [2.67, 9.23, 7.56], "O35": [9.75, 6.54, 3.49], "O37": [1.2, 1.08, 0.58], "O42": [10.32, 3.44, 0.91], "O43": [6.1, 0.26, 8.82], "O44": [7.16, 5.3, 11.8], "O46": [1.63, 10.69, 3.42], "O50": [6.87, 11.08, 0.53], "O52": [9.58, 3.55, 3.8], "O53": [10.14, 0.66, 3.5], "O54": [0.44, 0.45, 6.12], "O56": [-0.15, 10.14, 8.91], "O57": [1.96, 4.07, 10.87], "O58": [9.57, 6.36, 0.66], "O59": [10.5, 9.29, 2.3], "O60": [4.73, 1.66, 0.1], "O61": [0.85, 3.2, 3.05], "O63": [-0.13, 1.75, 8.72], "Y67": [7.47, 3.63, 4.61], "Y70": [6.16, 5.1, 9.67], "Y71": [1.75, -1.31, 5.71], "Y72": [1.77, 8.95, 9.62], "Y73": [5.63, 3.87, 1.37], "Y76": [5.46, 0.62, 2.05], "Y78": [8.23, 7.4, 10.53], "Y79": [7.15, 1.0, 10.65], "Y81": [6.81, 2.0, 7.63], "Y82": [10.46, 11.8, 7.62], "Y84": [-0.37, 5.02, 2.21], "Y86": [8.87, 4.4, -0.44], "Y89": [11.27, 7.86, 12.02], "Y90": [11.21, 2.19, 4.73], "Y93": [11.63, -0.36, 1.98], "Y94": [3.24, 9.54, 2.68], "Y96": [8.45, 11.79, 4.83], "Y97": [7.7, 6.57, 7.24], "Y98": [2.87, 3.79, 3.67], "Y100": [9.09, 2.04, 2.08], "Y103": [3.03, 0.0, 11.27], "Ga105": [10.07, 10.63, 10.37]}}, {"charge": "0", "unpaired_electrons": 0, "lowest_of_the_charges_tried_at_fermi_levels": "above 0.80 eV and below 3.50 eV", "formation_energy_in_r2scan_ev": 4.52, "bonds_of_the_added_Ga": "O at 1.81, O at 1.85, O at 1.88, O at 1.93 Å", "other_minima": [{"uncorrected_energy_over_this_in_hse06_ev": 0.06, "unpaired_electrons": 0}], "unpaired_electrons_tried_in_either_method": [0], "starts": {"HSE06": 2, "r²SCAN": 15}, "largest_force_ev_per_angstrom": 0.022, "relaxed_positions_of_atoms_that_moved_over_0.15_angstrom": {"O1": [4.08, 7.79, 1.58], "O4": [4.1, 10.67, 1.11], "O5": [8.79, -0.24, 9.33], "O6": [5.73, 9.08, 7.15], "O7": [9.55, 0.24, 0.59], "O8": [3.55, 8.41, 4.54], "O9": [7.45, 13.22, 3.57], "O10": [1.28, 9.54, 11.73], "O11": [6.56, 11.52, 6.02], "O12": [4.9, 10.92, 3.63], "O16": [0.94, 6.32, 1.3], "O17": [6.54, 7.56, 4.01], "O18": [9.54, 9.09, 11.16], "O20": [8.1, 2.76, 9.47], "O25": [3.8, 5.01, 2.22], "O26": [7.11, 2.21, 1.02], "O27": [11.32, 3.43, 6.35], "O28": [2.68, 9.23, 7.55], "O35": [9.73, 6.5, 3.46], "O37": [1.02, 0.96, 0.44], "O42": [10.21, 3.45, 0.9], "O43": [6.15, 0.25, 8.9], "O45": [0.89, 5.47, 4.24], "O46": [1.58, 10.67, 3.4], "O52": [9.61, 3.56, 3.81], "O53": [10.07, 0.64, 3.46], "O55": [8.89, 1.61, 6.75], "O56": [-0.1, 10.12, 8.91], "O58": [9.47, 6.46, 0.54], "O59": [10.44, 9.29, 2.3], "O60": [4.42, 1.67, 0.17], "O61": [0.88, 3.0, 3.0], "O63": [-0.11, 1.72, 8.7], "Y67": [7.48, 3.66, 4.67], "Y70": [6.14, 5.11, 9.75], "Y71": [1.79, -1.32, 5.71], "Y72": [1.77, 8.92, 9.64], "Y76": [5.39, 0.67, 1.93], "Y79": [7.37, 0.87, 10.67], "Y82": [10.51, 11.75, 7.59], "Y84": [-0.26, 4.87, 2.36], "Y85": [9.91, 8.65, 4.43], "Y89": [11.23, 7.82, 12.05], "Y90": [11.26, 2.15, 4.63], "Y93": [11.57, -0.38, 1.98], "Y94": [3.24, 9.56, 2.68], "Y96": [8.44, 11.78, 4.87], "Y97": [7.7, 6.55, 7.25], "Y98": [2.76, 3.8, 3.72], "Y100": [9.0, 2.06, 2.13], "Y103": [2.95, -0.01, 11.22], "Y104": [8.41, 10.0, 1.57], "Ga105": [10.13, 10.61, 10.37]}}, {"charge": "−1", "unpaired_electrons": 1, "carriers": "on or beside the defect", "formation_energy_in_r2scan_ev": 7.47, "correction_included_in_hse06_ev": 0.16, "bonds_of_the_added_Ga": "O at 1.85, O at 1.89, O at 1.94 Å", "atoms_with_most_spin": [{"atom": "Ga105", "spin": 0.53}], "other_minima": [{"uncorrected_energy_over_this_in_hse06_ev": 0.11, "unpaired_electrons": 1}], "unpaired_electrons_tried_in_either_method": [1], "starts": {"HSE06": 2, "r²SCAN": 22}, "largest_force_ev_per_angstrom": 0.041, "relaxed_positions_of_atoms_that_moved_over_0.15_angstrom": {"O1": [4.04, 7.8, 1.61], "O4": [4.0, 10.67, 1.18], "O5": [8.87, -0.27, 9.37], "O7": [9.26, 0.38, 0.71], "O8": [3.71, 8.3, 4.56], "O9": [7.44, 13.26, 3.65], "O10": [1.26, 9.64, 11.63], "O11": [6.51, 11.46, 6.09], "O12": [4.91, 10.91, 3.68], "O16": [0.91, 6.4, 1.27], "O19": [0.42, 8.49, 5.39], "O22": [3.92, 9.82, 9.97], "O25": [3.75, 5.0, 2.21], "O27": [11.29, 3.5, 6.38], "O28": [3.03, 9.19, 7.5], "O35": [9.75, 6.53, 3.42], "O37": [0.92, 1.02, 0.55], "O45": [0.9, 5.45, 4.22], "O46": [1.55, 10.65, 3.5], "O47": [2.84, 7.05, 9.97], "O48": [2.84, 0.9, 9.23], "O52": [9.57, 3.64, 3.85], "O53": [10.05, 0.7, 3.5], "O54": [0.42, 0.55, 6.07], "O55": [8.86, 1.63, 6.78], "O56": [0.45, 9.96, 7.88], "O58": [9.45, 6.55, 0.5], "O59": [10.43, 9.35, 2.27], "O60": [4.25, 1.7, 0.26], "O61": [0.86, 3.01, 2.99], "O63": [-0.13, 1.76, 8.73], "Y71": [1.61, -1.32, 5.99], "Y72": [1.77, 8.98, 9.49], "Y76": [5.3, 0.67, 1.94], "Y80": [4.27, 10.99, 8.13], "Y82": [10.54, 11.73, 7.64], "Y84": [-0.24, 4.92, 2.35], "Y85": [9.92, 8.64, 4.36], "Y90": [11.22, 2.22, 4.66], "Y93": [11.56, -0.35, 2.11], "Y94": [3.25, 9.57, 2.84], "Y96": [8.43, 11.79, 4.91], "Y98": [2.75, 3.77, 3.72], "Y100": [8.92, 2.12, 2.18], "Y103": [2.81, -0.03, 11.3], "Y104": [8.34, 10.03, 1.58], "Ga105": [10.2, 10.81, 10.58]}}, {"charge": "−2", "unpaired_electrons": 0, "carriers": "on or beside the defect", "lowest_of_the_charges_tried_at_fermi_levels": "above 3.50 eV", "formation_energy_in_r2scan_ev": 9.89, "correction_included_in_hse06_ev": 0.52, "bonds_of_the_added_Ga": "O at 1.93, O at 2.00, O at 2.09, Y at 3.38 Å", "unpaired_electrons_tried_in_either_method": [0, 2], "starts": {"HSE06": 1, "r²SCAN": 31}, "largest_force_ev_per_angstrom": 0.036, "relaxed_positions_of_atoms_that_moved_over_0.15_angstrom": {"O1": [4.04, 7.79, 1.58], "O2": [3.24, 0.22, 6.5], "O4": [4.06, 10.69, 1.19], "O5": [8.83, -0.3, 9.34], "O7": [9.24, 0.38, 0.74], "O8": [3.63, 8.3, 4.5], "O9": [7.43, 13.25, 3.64], "O10": [1.45, 9.55, 11.88], "O11": [6.52, 11.47, 6.08], "O12": [4.88, 10.92, 3.69], "O16": [0.9, 6.38, 1.26], "O18": [9.49, 9.2, 11.19], "O19": [0.41, 8.49, 5.34], "O22": [3.91, 9.84, 9.98], "O25": [3.74, 5.01, 2.2], "O27": [11.3, 3.52, 6.36], "O28": [3.04, 9.21, 7.51], "O35": [9.73, 6.53, 3.41], "O37": [0.99, 1.06, 0.61], "O42": [10.17, 3.49, 0.9], "O45": [0.89, 5.46, 4.21], "O46": [1.54, 10.71, 3.51], "O47": [2.82, 7.08, 9.96], "O48": [2.83, 0.92, 9.25], "O49": [0.14, 7.59, 9.57], "O52": [9.57, 3.64, 3.85], "O53": [10.04, 0.7, 3.51], "O54": [0.42, 0.56, 6.09], "O55": [8.86, 1.63, 6.79], "O56": [0.5, 9.92, 7.77], "O58": [9.46, 6.54, 0.5], "O59": [10.43, 9.35, 2.28], "O60": [4.26, 1.74, 0.29], "O61": [0.86, 3.02, 3.0], "O63": [-0.11, 1.8, 8.7], "Y71": [1.61, -1.31, 5.96], "Y72": [1.73, 9.06, 9.52], "Y76": [5.34, 0.68, 1.96], "Y80": [4.26, 11.01, 8.14], "Y82": [10.57, 11.7, 7.72], "Y84": [-0.25, 4.91, 2.34], "Y85": [9.91, 8.65, 4.35], "Y90": [11.22, 2.2, 4.66], "Y93": [11.57, -0.34, 2.07], "Y94": [3.16, 9.56, 2.75], "Y96": [8.45, 11.79, 4.92], "Y98": [2.75, 3.78, 3.72], "Y100": [8.92, 2.11, 2.18], "Y103": [2.84, -0.01, 11.34], "Y104": [8.37, 10.04, 1.55], "Ga105": [10.37, 10.78, 10.52]}}]}